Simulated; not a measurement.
{"formula": "GaSe2", "space_group": "P-1", "property": "electric field gradients and quadrupole couplings", "method": {"name": "r²SCAN+rVV10", "program": "dft", "known_error": "In our tests on 74 crystals, 83 quadrupole couplings of various elements lay typically 10% from the measured ones, and within 25% four times in five, though small ones can be far off."}, "notes": ["The gradients are for atoms at rest. Vzz is the tensor's principal value of largest size. A coupling is the size of eQVzz/h, for the isotope's tabulated quadrupole moment Q (Stone, IAEA, INDC(NDS)-0833, 2021). A site's number counts its element's sites in the structure's order."], "caution": "Some of these results are doubtful; see the notes after them.", "structure": {"cell": {"a": 3.841, "b": 6.063, "c": 6.974, "alpha": 71.7, "beta": 86.9, "gamma": 84.01}, "sites": [["Ga", "2i", 0.2142, 0.1359, 0.1177], ["Se", "2i", 0.0925, 0.1928, 0.4316], ["Se", "2i", 0.2927, 0.7246, 0.1118]], "relaxed_in": "r²SCAN+rVV10", "starting_structure": "a calculated one from the Alexandria database"}, "values": {"sites": {"Ga": {"Vzz_1e21_V_per_m2": -6.96, "asymmetry": 0.45, "Vzz_axis": "towards a neighbouring Se", "isotope": "69Ga", "quadrupole_coupling_size_MHz": 28.8, "highest_NQR_line_MHz": 14.9}, "Se1": {"Vzz_1e21_V_per_m2": -57.9, "asymmetry": 0.7}, "Se2": {"Vzz_1e21_V_per_m2": 8.45, "asymmetry": 0.93}}}, "ground_state": {"method": "r²SCAN+rVV10", "program": "dft", "energy_above_hull_meV_per_atom": 99, "magnetic_order": "none"}, "notes_on_the_results": {"notes": ["By Löwdin's projections, Ga's p orbital along the axis of Vzz holds 0.60 electrons, and the two across it 0.54 each on average. These counts move charge from anions to cations, so they compare only between sites with like neighbours, and to about 0.03 electron. In our tests an imbalance of under 0.2 electron followed the gradient poorly.", "Where the asymmetry is near 1, Vzz's sign and axis say little.", "The remaining notes are on the crystal's structure and ground state.", "At its size, the gap in r²SCAN+rVV10 is typically 20 to 40% too narrow, by our tests, and can be under half the real one."]}, "run_times": {"this_property": ["r²SCAN+rVV10 single point with electric field gradients (6 atoms, 288 k-points): 8 s on 16 vCPUs (AMD EPYC).", "r²SCAN+rVV10 single point (6 atoms, 288 k-points): 12 s on 16 vCPUs (AMD EPYC).", "Together these used 5.3 vCPU-minutes."]}}